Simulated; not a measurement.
{"formula": "K3SmAs2S8", "space_group": "C2/c", "property": "relaxed structure and ground state", "method": {"name": "PBE0", "program": "our DFT code", "in_general": "The crystal is relaxed with density functional theory in our DFT code, a plane-wave PAW code, using PBE0, a hybrid functional with a quarter of exact exchange, with spin. DFT starts from a learned potential's guess (PET-MAD or PET-OMat) where that lies near the starting structure, and from the starting structure too where the guess goes far. A few collinear magnetic orders are tried wherever a moment survives, and the relaxation keeps the starting symmetry unless such an order lowers it. All this is at 0 K, for perfectly ordered crystals, without zero-point energy, spin–orbit coupling, a Hubbard U or long-range dispersion forces. Here r²SCAN relaxes each crystal first and searches its magnetic orders. PBE0 then relaxes it again on a coarser k-mesh, and its energy is corrected to the usual mesh by the change that r²SCAN shows between the two. In HSE06, where we tested it, that leaves an error of about 2 meV per atom in an insulator, and up to 20 in a metal. Where both functionals give a crystal no moments and a gap of over 0.15 eV, and r²SCAN shows that the coarser mesh displaces its structure, that is corrected in the same way.", "caveats": ["Sm's empty 4f level may really lie below the conduction band, and narrow the gap.", "Here k is in the reciprocal axes of the conventional cell. PBE0 is meant for wide gaps. In our tests, those that it put under 5 eV were 0.5 eV too wide on average, though ZnO's and AgCl's were a little too narrow.", "Holding 4f in the core can leave false steps in formation energy against La and Lu, which keep it in the valence. We haven't measured them in PBE0. A frozen 4f shell overstates the lanthanides' contraction. In our r²SCAN tests against measured cells, insulators' volumes were typically 2% too large with Pr or Nd and 1 to 2% too small with Dy to Tm, against 0.5% too large with Y, La or Lu.", "Our PAW files hold the 4f electrons of Sm in the core, as those of a trivalent ion, so its 4f moments and levels are left out unless a method treats that shell by name."]}, "notes": ["Sm is calculated as trivalent, with its 4f electrons held in the core, so their moment and levels are left out. Its PAW file is pslibrary's, regenerated by Quantum ESPRESSO 7.5's atomic code with an added f projector that was set by agreement with VASP."], "structure": {"cell": {"a": 10.501, "b": 19.363, "c": 9.052, "beta": 117.87}, "sites": [["K", "4a", 0, 0, 0], ["K", "4e", 0, 0.2449, 0.25], ["K", "4e", 0, 0.4977, 0.25], ["Sm", "4e", 0, 0.7432, 0.25], ["As", "8f", 0.2177, 0.3741, 0.1015], ["S", "8f", 0.0125, 0.3547, 0.524], ["S", "8f", 0.184, 0.1784, 0.6592], ["S", "8f", 0.201, 0.1733, 0.0551], ["S", "8f", 0.2467, 0.0172, 0.8727]], "relaxed_in": "PBE0", "starting_structure": "a measured one from the Crystallography Open Database", "before_relaxation": {"space_group": "C2/c", "cell": {"a": 10.374, "b": 18.823, "c": 8.848, "beta": 117.01}, "sites": [["K", "4a", 0, 0, 0], ["K", "4e", 0, 0.2362, 0.25], ["K", "4e", 0, 0.495, 0.25], ["Sm", "4e", 0, 0.743, 0.25], ["As", "8f", 0.218, 0.3769, 0.104], ["S", "8f", 0.0129, 0.3562, 0.5177], ["S", "8f", 0.1835, 0.1768, 0.6524], ["S", "8f", 0.2008, 0.1718, 0.0593], ["S", "8f", 0.2461, 0.0115, 0.8716]]}}, "values": {"volume_Å3_per_atom": 29.05, "density_g_per_cm3": 2.75, "band_gap_eV": 3.64, "least_direct_gap_eV": 3.8, "magnetic_order_without_4f_moments": "none"}, "measured": ["Measured at 220 K: a = 10.374 Å, b = 18.823 Å, c = 8.848 Å and β = 117.01° (Wu et al., Inorganic Chemistry, 2006; COD 4332844). The relaxed volume is 5.7% larger. In the measured cell, the relaxed fractional coordinates put every atom within 0.17 Å of its measured place."], "notes_on_the_results": {"notes": ["Relaxed K₃SmAs₂S₈: space group C2/c, 28 atoms in the primitive cell, 29.05 Å³ per atom, 2.75 g/cm³", "Neighbours: K1 has 8 S (4 at 3.17 to 3.31 and 4 at 3.87 to 3.89 Å). K2 and K3 have 8 S at 3.22 to 3.68 Å [more S from 4.40 Å]. Sm has 8 S at 2.84 to 3.10 Å. As has 4 S (1 at 2.13 and 3 at 2.17 Å) [AsS₄ tetrahedron, angles 105 to 113°]. S1 and S2 have 1 As at 2.17 Å, 1 Sm at 2.84 to 2.86 Å and 3 K at 3.22 to 3.89 Å. S3 has 1 As at 2.17 Å, 2 Sm at 3.04 and 3.10 Å and 2 K at 3.60 and 3.87 Å. S4 has 1 As at 2.13 Å and 4 K at 3.17 to 3.34 Å. The shortest K–As distance is 3.84 Å.", "DFT ends in this structure both from the starting structure and from a learned potential's guess. Those two relaxations were in r²SCAN, from whose result PBE0 went on.", "Formation energy: −1.045 eV per atom, from bcc K (space group Im-3m), rhombohedral Sm (space group R-3m), grey As (space group R-3m) and orthorhombic S₈ (space group Fddd).", "Holding 4f in the core can leave false steps in formation energy against La and Lu, which keep it in the valence. We haven't measured them in PBE0. A frozen 4f shell overstates the lanthanides' contraction. In our r²SCAN tests against measured cells, insulators' volumes were typically 2% too large with Pr or Nd and 1 to 2% too small with Dy to Tm, against 0.5% too large with Y, La or Lu. Sm's empty 4f level may really lie below the conduction band, and narrow the gap.", "Magnetism: no moments. Sm's 4f moment is left out, since its 4f electrons are held in the core.", "r²SCAN had relaxed the crystal to 28.16 Å³ per atom.", "Band gap (PBE0): 3.64 eV, indirect, from the zone-boundary point k = (0, 1, 0) to Γ. The least direct gap is 3.80 eV, at the zone-boundary point k = (0, 1, 0). On this structure r²SCAN's gap is 2.19 eV, and its least direct gap is 2.33 eV. Here k is in the reciprocal axes of the conventional cell. PBE0 is meant for wide gaps. In our tests, those that it put under 5 eV were 0.5 eV too wide on average, though ZnO's and AgCl's were a little too narrow."]}, "run_times": {"this_calculation": ["The learned potential PET-OMat, first guess at the structure, which DFT may not use (28 atoms): 13 s on 4 vCPUs (AMD EPYC).", "Our DFT code, r²SCAN single point, 4 runs (28 atoms): from 9 s to 17 s (both of those: 48 k-points) on 16 vCPUs (AMD EPYC), summing to 60 s.", "Our DFT code, r²SCAN single point (28 atoms, 6 k-points): 10 s on 4 vCPUs (AMD EPYC).", "Our DFT code, r²SCAN relaxation, 2 runs (28 atoms, 6 steps): 16 s (12 k-points) and 18 s (16 k-points) on 16 vCPUs (AMD EPYC).", "Our DFT code, PBE0 relaxation (28 atoms, 6 k-points, 8 steps): 12 min on 16 vCPUs (AMD EPYC).", "Our DFT code, r²SCAN single point with band energies, 2 runs (28 atoms, 16 k-points): 7 s (bands at 10 k-points) and 25 s (bands at 44 k-points) on 16 vCPUs.", "Our DFT code, PBE0 single point (28 atoms, 12 k-points): 61 s on 32 vCPUs (AMD EPYC).", "Together these used 4.5 vCPU-hours."]}}